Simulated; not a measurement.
{"formula": "SiP2O7", "space_group": "P6_3/m", "property": "point defect", "of": {"defect": "F on O's site", "site": ["O", "12i", 0.0637, 0.3298, 0.086]}, "method": {"name": "HSE06 supercell at one k-point, with the atoms held where r²SCAN left them after a search in PBEsol, and corrected for its size", "program": "VASP 6.6.1, with our DFT code for the band gap and the permittivities, and pydefect 0.10.1 for the correction"}, "notes": ["Only the nearest neighbours are listed, so longer bonds may be left out.", "The remaining notes are on the crystal's structure and ground state.", "A real form can lie above another if it is made at high pressure or temperature. DFT can also misrank two forms, as r²SCAN puts rutile above anatase, and hcp Co above bcc.", "The gap in r²SCAN is typically 20 to 30% too narrow, by our tests."], "caution": "Some of these results are doubtful; see the notes after them.", "values": {"host_band_gap_eV": 8.19, "stable_charges": [1, -1], "transition_levels": [{"charges": "+1/-1", "above_valence_band_eV": 4.46, "below_conduction_band_eV": 3.72}]}, "structure": {"cell": {"a": 4.718, "c": 12.032}, "sites": [["Si", "2b", 0, 0, 0], ["P", "4f", "1/3", "2/3", 0.12], ["O", "2c", "1/3", "2/3", 0.25], ["O", "12i", 0.0637, 0.3298, 0.086]], "relaxed_in": "r²SCAN", "starting_structure": "a measured one from the Crystallography Open Database"}, "ground_state": {"method": "r²SCAN", "program": "our DFT code", "energy_above_hull_meV_per_atom": 6, "magnetic_order": "none"}, "notes_on_the_results": {"notes": ["Charges from +1 to −1 were calculated, in a supercell of 80 atoms whose images lie 9.4 Å apart. There, at one mean-value k-point, away from Γ, VASP relaxed 13 defect structures with PBEsol, and then, with r²SCAN, the best at each charge that the defect held. A relaxation stops, often at its first step in the second functional, once it is predicted to gain under 4 meV more in the first or 8 meV in the second, and that gain is counted. One that runs out of steps may have up to 50 meV left. The size correction (after Kumagai and Oba) uses a static permittivity of 5.6 to 6.1 by axis. Of two sites it is on the one that is lowest at a charge of +1, by 1.00 eV in PBEsol. Its other charges were started only there, and on another site its levels may differ.", "VASP then ran HSE06 on three of the defect's structures and on the perfect cell, with the atoms held. Those are the states that were stable in r²SCAN or might become so, and the hybrid hasn't tested any other charge. The valence-band top is the perfect cell's highest level, moved by r²SCAN's step from its k-point to the true top, and the gap of 8.2 eV is HSE06's by our DFT code.", "As the Fermi level rises through the gap, the defect's charge goes from +1 to −1. (+1/−1) lies 4.46 eV above the valence-band top and 3.72 eV below the conduction-band bottom. It takes more than one electron at once (negative U), and there the charge 0 lies 0.49 eV higher.", "Counting from the valence-band top, the study from r²SCAN's energies, in the same gap, has (+1/−1) at 4.43 eV.", "At a charge of +1, it has 1 P at 1.56 Å, where O had 1 P at 1.51 Å and 1 Si at 1.77 Å (of which 1 Si is now 2.26 Å away). At a charge of −1, it has 1 Si at 1.62 Å, where O had 1 P at 1.51 Å and 1 Si at 1.77 Å (of which 1 P is now 2.98 Å away), and lies 0.3 Å off the site, and one P atom has moved 1.3 Å away from the defect's site.", "HSE06 often makes so wide a gap too narrow, by a few tenths of an eV or, in the widest, by over 2 eV, so levels may lie further from one edge or both than is given, and one just inside the true gap may be missed.", "The remaining notes are on the crystal's structure and ground state.", "The crystal's relaxation began in space group P6_3 with 20 atoms in the primitive cell, and ended within 0.03 Å of the higher symmetry of space group P6_3/m.", "The crystal lies 6 meV per atom above another structure of this formula, a measured one (COD 8103663) in space group P2_1/c."], "on_the_method": {"known_error": "Twenty donors' levels were 0.13 eV from measured ones on average, but the eight deeper than 0.1 eV were 0.3 off and the worst 1.2."}}, "run_times": {"this_property": ["Our DFT code, r²SCAN single point (20 atoms, 50 k-points): 8 s on 4 vCPUs (AMD EPYC).", "Our DFT code, HSE06 single point with band energies (20 atoms, 32 k-points, bands at 1 k-point): 27 s on 16 vCPUs (AMD EPYC).", "Our DFT code, r²SCAN single point with band energies (20 atoms, 108 k-points, bands at 4 k-points): 10 s on 4 vCPUs (AMD EPYC).", "Our DFT code, r²SCAN DFPT Γ-point phonons, permittivity and Born charges with their ground state (20 atoms, 50 k-points, further k-points of its own for the field's response): 24 s on 16 vCPUs (AMD EPYC).", "pydefect, finite-size charge corrections, 14 runs: 2 to 3 s each on 4 vCPUs, summing to 34 s.", "Its runs, timed or not, include those on the perfect crystal, and the semilocal search for the defect's structures."]}}